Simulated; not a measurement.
{"formula": "BaGd2S4", "space_group": "Pnma", "property": "altermagnetism and spin splitting", "method": {"name": "r²SCAN+rVV10", "program": "dft", "known_error": "Its classing of a given order agreed with a second analysis for all 137 antiferromagnets in our tests, so it is as sure as the calculated order and structure."}, "notes": ["These values belong to the calculated collinear order, which may well not be the real one, and another order would have others.", "The remaining notes are on the crystal's structure and ground state.", "The gap in r²SCAN+rVV10 is typically 20 to 30% too narrow, by our tests.", "r²SCAN+rVV10 can choose the wrong magnetic order, or give one to a crystal that really has none."], "caution": "The crystal's structure or ground state is in some doubt; see the notes after the results.", "structure": {"cell": {"a": 12.236, "b": 4.077, "c": 14.593}, "sites": [["Ba", "4c", 0.2442, 0.25, 0.1605], ["Gd", "4c", 0.0717, 0.25, 0.3919], ["Gd", "4c", 0.0777, 0.25, 0.8972], ["S", "4c", 0.0798, 0.25, 0.5786], ["S", "4c", 0.2908, 0.25, 0.8318], ["S", "4c", 0.3725, 0.25, 0.5224], ["S", "4c", 0.4804, 0.25, 0.2827]], "relaxed_in": "r²SCAN+rVV10", "starting_structure": "a calculated one from the Materials Project"}, "values": {"is_altermagnet": false, "largest_spin_moment_within_a_sphere_μB": 6.96, "best_other_order_less_best_altermagnet_meV_per_magnetic_atom": -0.9}, "ground_state": {"method": "r²SCAN+rVV10", "program": "dft", "energy_above_hull_meV_per_atom": 0, "magnetic_order": "antiferromagnetic", "kind_of_order_is_decided_in_this_method": false}, "notes_on_the_results": {"notes": ["In the calculated order, spins are parallel out to 4.08 Å, and opposed in all of the Gd2–Gd2 pairs at 4.09 Å and in all of the Gd1–Gd1 pairs at 4.14 Å. An element's sites are numbered as they come in the structure. The real crystal's pattern can be another.", "It isn't an altermagnet, since an inversion takes one spin's atoms to the other's, which makes the two spins' bands the same at every k-point. Of the orders that were searched, the best altermagnet lies 0.9 meV per Gd higher. That compares the best order of each sort on the structure and k-points of the search's rougher runs, and so leaves out what each gains by relaxing.", "The remaining notes are on the crystal's structure and ground state.", "The magnetic order is undecided, since the lowest states are too close to rank with confidence.", "The gap depends on the order: in r²SCAN+rVV10 and on the same k-points, another state, with a net moment of 3.5 μB per formula unit, has a gap that is 0.06 eV narrower."]}}